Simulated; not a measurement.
{"formula": "SeCl4", "space_group": "C2/c", "property": "relaxed structure and ground state", "method": {"name": "RPBE", "program": "dft", "in_general": "The crystal is relaxed with density functional theory in a plane-wave PAW code, using RPBE, a GGA functional, with spin. DFT starts from a learned potential's guess (PET-MAD or PET-OMat) where that lies near the starting structure, and from the starting structure too where the guess goes far. A few collinear magnetic orders are tried wherever a moment survives, and the relaxation keeps the starting symmetry unless such an order lowers it. All this is at 0 K, for perfectly ordered crystals, without zero-point energy, spin–orbit coupling, a Hubbard U or long-range dispersion forces."}, "caution": "Some of these results are doubtful; see the notes after them.", "values": {"volume_Å3_per_atom": 42.21, "density_g_per_cm3": 1.74, "formation_energy_eV_per_atom": -0.324, "band_gap_eV": 3.12, "least_direct_gap_eV": 3.13, "magnetic_order": "none"}, "structure": {"cell": {"a": 18.885, "b": 10.771, "c": 18.013, "beta": 112.85}, "sites": [["Se", "8f", 0.0037, 0.2419, 0.3717], ["Se", "8f", 0.1238, 0.4774, 0.7965], ["Cl", "8f", 0.0028, 0.4956, 0.8541], ["Cl", "8f", 0.0036, 0.0348, 0.3622], ["Cl", "8f", 0.0893, 0.2535, 0.0812], ["Cl", "8f", 0.1016, 0.2541, 0.491], ["Cl", "8f", 0.1142, 0.27, 0.7928], ["Cl", "8f", 0.1071, 0.261, 0.2907], ["Cl", "8f", 0.2063, 0.4891, 0.7356], ["Cl", "8f", 0.212, 0.4884, 0.9225]], "relaxed_in": "RPBE", "starting_structure": "a measured one from the Crystallography Open Database", "before_relaxation": {"space_group": "C2/c", "cell": {"a": 16.548, "b": 9.81, "c": 15.029, "beta": 116.95}, "sites": [["Se", "8f", 0.0031, 0.2327, 0.3896], ["Se", "8f", 0.1404, 0.4714, 0.8175], ["Cl", "8f", 0.0012, 0.486, 0.8734], ["Cl", "8f", 0.0019, 0.0126, 0.3757], ["Cl", "8f", 0.1036, 0.2456, 0.0665], ["Cl", "8f", 0.114, 0.2448, 0.5376], ["Cl", "8f", 0.1299, 0.2492, 0.8092], ["Cl", "8f", 0.1309, 0.2475, 0.3143], ["Cl", "8f", 0.2363, 0.4841, 0.7573], ["Cl", "8f", 0.239, 0.4748, 0.9737]]}}, "measured": ["Measured at an unlisted temperature: a = 16.548 Å, b = 9.810 Å, c = 15.029 Å and β = 116.95° (Zeitschrift für Naturforschung B 36, 1516, 1981; COD 7221331). The relaxed volume is 55.3% larger. In the measured cell, the relaxed fractional coordinates put the farthest atom 0.71 Å from its measured place. One Se atom's 3 nearest Cl in the measured crystal lie at a mean of 2.16 Å, and in the relaxed one the same atoms lie at a mean of 2.23 Å. Either the calculation or the measurement may be at fault, since published coordinates are often much less sure than the cell."], "notes_on_the_results": {"notes": ["Relaxed SeCl₄: space group C2/c, 40 atoms in the primitive cell, 42.21 Å³ per atom, 1.74 g/cm³", "Neighbours: Se1 and Se2 have 6 Cl (3 at 2.23 to 2.24 and 3 at 2.83 to 2.87 Å) [SeCl₃ trigonal pyramid]. Cl1 and Cl6 have 3 Se at 2.83 to 2.87 Å. Cl2, Cl3, Cl4, Cl5, Cl7 and Cl8 have 1 Se at 2.23 to 2.24 Å.", "The strongest bonds, judged by their lengths, form separate Se₄Cl₁₆ groups, and the shortest contact between those is Cl–Cl at 4.32 Å.", "DFT ends in this structure from a learned potential's guess, which lay near the starting structure.", "Formation energy: −0.324 eV per atom, from trigonal Se (space group P3_121) and Cl₂ molecules.", "Magnetism: no moments survive from a start with parallel spins.", "Band gap (RPBE): 3.12 eV, indirect, from the zone-boundary point k = (1, 0, 0) to the zone-boundary point k = (0.5, 0.5, −0.5). The least direct gap is 3.13 eV, at the zone-boundary point k = (0.5, 0.5, −0.5). Here k is in the reciprocal axes of the conventional cell."], "on_the_method": {"caveats": ["Its layers, chains or molecules are all but unbound in this functional, so its volume probably depends on where the relaxation stopped."]}}, "run_times": {"this_calculation": ["The learned potential PET-MAD, first guess at the structure, which DFT may not use (40 atoms): 12 s on 4 vCPUs (AMD EPYC).", "RPBE single point (40 atoms, 15 k-points, spin-polarised): 16 s on 16 vCPUs (Intel Xeon).", "RPBE relaxation, 3 runs (40 atoms): from 12 s (9 k-points, 2 steps) to 59 s (15 k-points, 15 steps) on 16 vCPUs, summing to 1.8 min.", "RPBE single point with band energies, 2 runs (40 atoms, 9 k-points): 17 s (bands at 14 k-points) and 25 s (bands at 21 k-points) on 16 vCPUs.", "Together these used 45 vCPU-minutes."]}}